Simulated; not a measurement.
{"defect": "Al in place of Zn", "passivant": "H", "place": "6.7 Å into the amorphous InGaZn₄O₇ from interface 1, amorphous InGaZn₄O₇ under amorphous Al₂O₃", "stack": "amorphous Al₂O₃ on amorphous InGaZn₄O₇", "series": ["H beside Al on the Zn site of amorphous InGaZn₄O₇ in a stack of amorphous Al₂O₃ on amorphous InGaZn₄O₇, by its depth at interface 1, amorphous InGaZn₄O₇ under amorphous Al₂O₃"], "model": "The clean cell has 273 atoms and is 11.0 × 11.0 Å in the plane. It repeats 14 Å of amorphous InGaZn₄O₇ and 11 Å of amorphous Al₂O₃, with no vacuum. The periodic stack has 14 Å of amorphous InGaZn₄O₇ and 11 Å of amorphous Al₂O₃, with two abrupt interfaces and no hydrogen. Both glasses were melted and quenched together, with walls to keep their cations from mixing, on the learned potential NEP89, and then annealed on the learned potential PET-MAD, while a restraint kept the layers from polarising along the normal. This one was chosen from 10 that r²SCAN relaxed, by their energies, gaps, built-in fields and odd coordinations. r²SCAN aged it by keeping whichever of 490 local disturbances lowered it, and relaxed its atoms and its period at a fixed area. The disorder of so small a cell leaves a built-in field of about 0.6 V/nm in the amorphous Al₂O₃, in r²SCAN. It is one model of many possible local structures.", "method": "Plane-wave PAW DFT in our DFT code, with waves that fade out about a cutoff of 510 eV and end at 561, the one k-point (¼, ¼, ¼) and 0.01 eV of Gaussian smearing. The meta-GGA r²SCAN and the screened hybrid HSE06 each relaxed all the atoms, at a fixed lattice. The learned potential PET-MAD, which knows no charge, relaxed 42 starts of the bare defect and 80 with the passivant, and proposed their forms. Rough neutral single points, and then the relaxed states' orbitals, suggested which charges could be stable with the Fermi level between about -0.3 and 2.7 eV on HSE06's scale below. No charge past ±4 was tried, nor past ±2 in a cell that differs from the clean one only by an O atom or an added H. r²SCAN relaxed the likeliest forms, and any that were built by rule, with the charge +1 or 0 when bare and +4, +3, +2 or 0 with the passivant. In each charge that the bare defect or the passivated one held, it also relaxed any new form among the lowest two that another learned potential found from those forms and 32 or more distortions. For the bare and the passivated defect that search had two rounds, whose starts and forms are counted together, repeats included. The second had more and other distortions, and handed up to twice as many forms to r²SCAN. HSE06 relaxed the lowest of them, and further starts. Each charge's lowest state was then solved again with a free spin and a search for lower electronic states. A charge counts only if it stays at the defect, and its periodic images are removed by this study's own solution of Komsa and Pasquarello's model for layered dielectrics. The single points are only of the charges that HSE06 holds. So small a cell can't show a shallow level. A layer's band edges are calculated apart, in the same functional on a k-mesh, and lined up by the potential at its inner atoms. They are the bulk material's, and lack a thin layer's confinement, though a monolayer's are those of the lone sheet. A crystal's have r²SCAN's shift from spin–orbit coupling, which nothing else has, and a glass's lie in the tails of its bands. No energy has vibrations or temperature.", "known_errors": "Against 10 measured activation energies of H₂'s reaction with dangling bonds and of the H's loss, with zero-point terms, HSE06 was 0.35 eV off on average (16% of their size). That missed our marks, but beat predicting no change between like cases. The others' mean misses were: HISS 0.36 eV (17%), r²SCAN 0.39 eV (18%). At the Si and Ge of a channel, its barriers counted from H₂ in the gas were on average 0.33 eV too low (21%), and its energies to free an H atom 0.48 eV too high (18%). Some of the measured barriers count from H₂ dissolved in the oxide, which could move that first error by 0.1 eV (6%) either way. Those are all in Si, SiGe, SiC or SiO₂, and no other material's, passivant's or step's energy was checked. r²SCAN's anharmonic X–H stretches were on average 2.6% from 12 measured ones, some of them on free surfaces. That failed our check, as it did no better between like cases than predicting no change. Against 10 measured levels of dangling bonds at Si and SiC under SiO₂, HSE06 was 0.58 eV off on average (28% of the gap). That failed our check, as it did no better between like cases than predicting no change. On Si its +1/0 levels were on average 0.31 eV too low (28%), and its 0/−1 levels 0.13 eV too high (12%). On SiC those of a C adatom over a second-layer C, which may not be the measured centre, were 2.01 eV too high (62%). Against 46 measured levels of main-group defects in bulk crystals, placed in the middle of such stacks' channels, HSE06 gave a value for 43, and was 0.13 eV off on average (7% of the gap). That missed our marks, but beat predicting no change between like cases. Against 24 measured levels of transition metals placed likewise, HSE06 was 0.18 eV off on average (13% of the gap). That passed our check. Against 9 measured levels in insulators, which are less surely assigned, HSE06 gave a value for 7, and was 0.54 eV off on average (8% of the insulator's calculated gap), mostly too low. That missed our marks, but beat predicting no change between like cases. Against 36 measured valence offsets at insulators, HSE06 was 0.73 eV off on average (36% of their size), mostly too low. That missed our marks, but beat predicting no change between like cases. HSE06's isotropic hyperfine couplings were a median of 22% from 9 measured ones. That missed our marks, but beat predicting no change between like cases. A 4×4 k-mesh moved r²SCAN's formation energies of seven defects by up to 0.03 eV (about 1%) in a stack on Si that is 12 Å wide, and a Si vacancy's by 0.18 eV (about 5%) in one of 11 Å. The search for forms had one round unless the method says two, and it can miss a lower one, above all in a glass. After one round, a harder search put some charge over 0.1 eV lower in r²SCAN in 18 of 70 random defects, by 0.55 eV on average (19% of those formation energies) and up to 1.3. After two, a third round did so in 8 of 50 others, by 0.47 eV on average (23% of those formation energies) and up to 1.0. A state with fewer than two unpaired electrons had our DFT code's light search for lower electronic states, and its standard one lowered none of 180 such states. In 139 defects, VASP's r²SCAN levels on the same structures differed by 0.02 eV on average (0.8% of the first layer's HSE06 gap). In 73 cases drawn at random, a wider search from another seed found a passivated form over 0.1 eV lower in r²SCAN for 21, by up to 3.44 eV (74% of its binding energy). In 69 cases, VASP's r²SCAN binding energy on the same structures differed by 0.03 eV on average (0.5%).", "notes": ["The lone interstitial: In HSE06's charge +1 it brings the new bonds In18–O88 and O88–H274.", "In HSE06 the valence band of amorphous Al₂O₃ reaches into the gap of amorphous InGaZn₄O₇, to 0.34 eV, so a level or a Fermi level under that lies in that band.", "Bare: None of the other charges that were tried gave HSE06 a deep level in that range. This cell can't show a shallow level.", "With the passivant: Other charges were tried only in r²SCAN, which gave none that HSE06 took up. This cell can't show a shallow level."], "conventions": "Edges, levels and orbitals count from each functional's own valence edge of amorphous InGaZn₄O₇, where that layer comes nearest to the bare defect, though a lone interstitial inside that layer counts from the edge at its own place. A built-in field makes that edge vary with depth, which moves any energy that changes the charge. A binding energy is what it takes to remove the passivant, and a reaction energy is negative where passivation gives energy off. An energy at an edge or at mid-gap has the Fermi level there in amorphous InGaZn₄O₇, and each defect in its lowest held charge. Atoms keep their numbers in the clean stack, added ones follow those, and z runs across the layers. Each near atom is at its periodic image nearest the defect, so a bond may cross the cell's edge. An IAO charge is an atom's charge in our DFT code's intrinsic atomic orbitals.", "band_edges_eV": {"HSE06": {"amorphous InGaZn₄O₇": {"valence": 0.0, "conduction": 2.47}, "amorphous Al₂O₃": {"valence": 0.34, "conduction": 5.77}}, "HISS": {"amorphous InGaZn₄O₇": {"valence": 0.0, "conduction": 3.4}, "amorphous Al₂O₃": {"valence": 0.26, "conduction": 6.76}}, "TASK": {"amorphous InGaZn₄O₇": {"valence": 0.0, "conduction": 2.25}, "amorphous Al₂O₃": {"valence": 0.19, "conduction": 6.31}}, "r²SCAN": {"amorphous InGaZn₄O₇": {"valence": 0.0, "conduction": 1.32}, "amorphous Al₂O₃": {"valence": 0.27, "conduction": 4.64}}}, "binding_energy_eV": {"against a free H atom": {"at the valence edge": {"HSE06": 5.09, "HISS": 5.62, "r²SCAN": 4.21}, "at mid-gap": {"HSE06": 3.86, "HISS": 3.93, "r²SCAN": 3.55}, "at the conduction edge": {"HSE06": 2.62, "HISS": 2.23, "r²SCAN": 2.89}}, "against interstitial H, as found at one place 6.9 Å into the amorphous InGaZn₄O₇": {"at the valence edge, where HSE06 gives that the charge +1": {"HSE06": -0.29, "r²SCAN": -0.29}, "at mid-gap, where HSE06 gives that the charge +1": {"HSE06": -0.29, "r²SCAN": -0.29}, "at the conduction edge, where HSE06 gives that the charge +1": {"HSE06": -0.29, "r²SCAN": -0.29}}}, "reaction_energy_at_mid-gap_eV": {"exchanging atoms with H₂ molecules": {"HSE06": -1.59, "HISS": -1.66, "r²SCAN": -1.22}}, "effect on the gap of amorphous InGaZn₄O₇": {"bare, it has the charge +1 across the gap, as a fixed charge or an ionised donor; with the passivant, it has the charge +2 across the gap, as a fixed charge or an ionised donor": ["HSE06", "HISS", "r²SCAN"]}, "lowest_held_charges_as_the_Fermi_level_rises_through_that_gap": {"bare": {"HSE06": ["+1"], "HISS": ["+1"], "TASK": ["+1"], "r²SCAN": ["+1"]}, "passivated": {"HSE06": ["+2"], "HISS": ["+2"], "r²SCAN": ["+2"]}}, "charge_transition_levels_eV": {"bare": "No deep level was found.", "passivated": "No deep level was found."}, "agreement_of_the_functionals": {"spread_of_the_binding_energy_at_mid-gap": "0.38 eV, or 10% of HSE06's binding energy", "all_give_the_reaction_with_the_elements_one_sign": true, "all_give_one_effect_on_the_gap": true}, "bare_at_mid-gap_in_HSE06": [{"charge": "+1", "net_spin_moment_mu_B": 0, "atoms": [{"atom": "Al274", "bonds_angstrom": {"O111": 1.755, "O253": 1.795, "O106": 1.8, "O93": 1.844}, "bond_angles_degrees": [95.5, 102.3, 103.7, 113.4, 117.7, 123.8], "iao_charge": 1.11}, {"atom": "Zn23", "bonds_angstrom": {"O81": 1.903, "O122": 1.976, "O138": 2.049, "O74": 2.097}, "bond_angles_degrees": [93.8, 97.7, 101.6, 104.1, 115.3, 136.9], "iao_charge": 1.51, "iao_charge_in_the_clean_stack": 1.51}, {"atom": "O111", "bonds_angstrom": {"Al274": 1.755, "Zn49": 1.981, "In22": 2.166}, "bond_angles_degrees": [112.5, 116.4, 118.7], "iao_charge": -1.06, "iao_charge_in_the_clean_stack": -1.25}], "new_bonds_angstrom": {"O93–Al274": 1.84, "O106–Al274": 1.8, "O111–Al274": 1.76, "O253–Al274": 1.79}, "broken_bonds_angstrom": {"Zn23–O111": 2.72}, "largest_move_of_a_host_atom_angstrom": {"within 5 Å": 0.37, "beyond": 0.15}, "included_correction_for_periodic_images_eV": 0.07}], "passivated_in_HSE06": [{"charge": "+2", "net_spin_moment_mu_B": 0, "atoms": [{"atom": "Al274", "bonds_angstrom": {"O111": 1.761, "O106": 1.763, "O136": 1.797, "O93": 1.834}, "bond_angles_degrees": [98.2, 100.8, 103.6, 106.8, 120.0, 122.9], "iao_charge": 1.11}, {"atom": "H275", "bonds_angstrom": {"O253": 0.987}, "iao_charge": 0.36}, {"atom": "Zn43", "bonds_angstrom": {"O95": 1.881, "O217": 1.895, "O117": 2.142, "O141": 2.185}, "bond_angles_degrees": [79.2, 81.0, 100.8, 106.5, 132.2, 169.3], "iao_charge": 1.5, "iao_charge_in_the_clean_stack": 1.5}, {"atom": "O89", "bonds_angstrom": {"Zn47": 1.966, "Zn50": 1.985, "Zn37": 2.005, "Zn39": 2.158}, "bond_angles_degrees": [95.2, 97.7, 109.5, 112.8, 116.2, 121.5], "iao_charge": -1.4, "iao_charge_in_the_clean_stack": -1.41}, {"atom": "Zn54", "bonds_angstrom": {"O103": 1.9, "O85": 1.993, "O136": 2.037, "O138": 2.057}, "bond_angles_degrees": [87.4, 89.2, 103.8, 106.8, 127.5, 147.1], "iao_charge": 1.5, "iao_charge_in_the_clean_stack": 1.47}, {"atom": "O106", "bonds_angstrom": {"Al274": 1.763, "Zn57": 1.917, "Zn35": 1.96}, "bond_angles_degrees": [110.4, 122.3, 123.4], "iao_charge": -1.19, "iao_charge_in_the_clean_stack": -1.4}], "new_bonds_angstrom": {"In14–O249": 2.44, "Zn30–O271": 2.28, "Zn54–O138": 2.06, "O93–Al274": 1.83, "O106–Al274": 1.76, "O111–Al274": 1.76, "O136–Al274": 1.8, "O253–H275": 0.99}, "broken_bonds_angstrom": {"Zn43–O89": 2.63, "Zn54–O106": 2.86}, "largest_move_of_a_host_atom_angstrom": {"within 5 Å": 0.57, "beyond": 0.27}, "included_correction_for_periodic_images_eV": 0.24, "near_atoms_angstrom": {"Al274": [1.25, 0.45, -0.72], "H275": [-1.25, -0.45, 0.72], "O253": [-1.76, 0.02, 0.03], "O106": [0.85, -1.23, -1.06], "O111": [1.62, 1.05, 0.89], "O91": [-0.13, -1.28, 1.77], "O93": [0.33, 1.79, -1.58], "Zn57": [0.22, -2.42, 0.31], "In22": [0.65, 0.42, 2.75], "Zn27": [-2.23, 1.74, 0.88], "In12": [-2.46, -1.37, -1.32], "O202": [-1.0, 1.81, 2.41], "O136": [2.83, 0.52, -1.58], "Zn35": [0.35, -1.89, -2.83], "O105": [-1.58, -3.12, -0.48], "Zn49": [2.1, 2.99, 0.77], "Zn54": [3.66, -1.03, -0.56], "Ga8": [-1.18, -1.91, 3.14], "Zn30": [2.21, 2.56, -2.28], "O249": [-2.83, -2.04, 2.33], "O103": [3.4, -2.47, 0.66], "O138": [4.69, 0.36, 0.54], "O85": [4.2, -1.84, -2.3], "Zn37": [0.16, -0.38, -5.34], "Zn47": [-2.77, -1.54, -4.36], "O89": [-1.37, -1.61, -5.73], "Zn50": [-0.83, -3.48, -5.35], "O141": [1.02, -0.45, -7.13], "O95": [0.83, -3.63, -6.44], "Zn39": [-2.64, -1.32, -7.46], "Zn43": [0.2, -2.39, -7.7], "O117": [-1.81, -3.07, -7.97], "O217": [-0.27, -1.34, -9.21]}}], "hydrogen's_vibrations_in_r²SCAN": {"charge": "+2", "stretches_with_only_that_bond's_atoms_moving_per_cm": [{"bond": "O253–H275", "length_angstrom": 0.992, "with_H": {"harmonic": 3171, "anharmonic_fundamental": 2803}, "with_D": {"harmonic": 2308, "anharmonic_fundamental": 2118}}], "harmonic_modes_of_its_H_with_all_other_atoms_held_per_cm": [821, 1192, 3072], "their_zero_point_energy_eV": {"H": 0.315, "D": 0.223}}, "higher_forms_with_the_passivant": {"charge +2": {"r²SCAN": [{"eV_higher": 0.38, "net_spin_moment_mu_B": 0, "new_bonds_angstrom": {"Zn54–O138": 2.01, "Zn65–O98": 2.11, "O93–Al274": 1.84, "O106–Al274": 1.8, "O111–Al274": 1.76, "O136–H275": 1.0, "O253–Al274": 1.77}, "broken_bonds_angstrom": {"Zn23–O111": 2.74, "Zn43–O89": 2.61, "Zn54–O106": 3.2, "Zn65–O136": 3.03}}, {"eV_higher": 0.43, "net_spin_moment_mu_B": 0, "new_bonds_angstrom": {"Zn43–O235": 2.28, "Zn54–O138": 1.97, "Zn65–O98": 2.09, "O93–Al274": 1.89, "O106–Al274": 2.0, "O106–H275": 0.97, "O111–Al274": 1.79, "O136–Al274": 1.88, "O253–Al274": 1.88}, "broken_bonds_angstrom": {"Zn23–O111": 2.52, "Zn43–O89": 2.76, "Zn54–O106": 3.05, "Zn65–O136": 3.27}}, {"eV_higher": 0.46, "net_spin_moment_mu_B": 0, "new_bonds_angstrom": {"Zn65–O98": 2.03, "O93–Al274": 1.84, "O106–Al274": 1.84, "O111–Al274": 1.76, "O136–H275": 1.0, "O253–Al274": 1.8}, "broken_bonds_angstrom": {"Zn23–O111": 2.63, "Zn43–O89": 2.7, "Zn65–O136": 2.91}}, {"eV_higher": 0.51, "net_spin_moment_mu_B": 0, "new_bonds_angstrom": {"O93–Al274": 1.86, "O106–Al274": 1.84, "O111–Al274": 1.87, "O111–H275": 0.98, "O136–Al274": 2.01, "O253–Al274": 1.87}, "broken_bonds_angstrom": {"Zn23–O111": 2.79, "Zn43–O89": 2.67}}, {"eV_higher": 0.55, "net_spin_moment_mu_B": 0, "new_bonds_angstrom": {"Zn43–O235": 2.28, "Zn65–O98": 2.05, "O93–Al274": 1.84, "O106–Al274": 1.82, "O111–Al274": 1.75, "O136–H275": 0.97, "O253–Al274": 1.78}, "broken_bonds_angstrom": {"Zn23–O111": 2.69, "Zn43–O89": 2.74, "Zn65–O136": 2.79}}, {"eV_higher": 0.68, "net_spin_moment_mu_B": 0, "new_bonds_angstrom": {"O93–Al274": 1.85, "O106–Al274": 1.78, "O111–Al274": 1.77, "O136–H275": 0.99, "O253–Al274": 1.77}, "broken_bonds_angstrom": {"Zn23–O111": 2.78, "Zn43–O89": 2.61, "Zn54–O106": 2.95}}, {"eV_higher": 0.85, "net_spin_moment_mu_B": 0, "new_bonds_angstrom": {"Zn65–O200": 2.2, "O76–H275": 0.97, "O93–Al274": 1.84, "O106–Al274": 1.81, "O111–Al274": 1.76, "O253–Al274": 1.77}, "broken_bonds_angstrom": {"Zn23–O111": 2.72, "Zn43–O89": 2.64, "Zn65–O76": 3.21}}]}}, "charges_tried_and_not_held_with_the_passivant": {"r²SCAN": {"+4": "a hole lay in the stack's own filled states, wholly or in part", "+3": "the charge or a change of bonds went elsewhere in the stack", "0": "an electron lay in the stack's own empty states, wholly or in part"}}, "run_times": ["r²SCAN relaxation in our DFT code, 47 runs (273 to 274 atoms): 41 to 597 s each on 16 vCPUs (AMD EPYC, Intel Xeon).", "search of the defect's forms with the learned potential PET-MAD, 6 runs (273 to 274 atoms): 212 to 766 s each on 16 vCPUs (AMD EPYC).", "r²SCAN single point with a search for lower states in our DFT code, 5 runs (273 to 274 atoms): 135 to 176 s each on 16 vCPUs (AMD EPYC).", "r²SCAN rough single points on the proposed forms in our DFT code, 15 runs (273 to 274 atoms): 88 to 206 s each on 16 vCPUs (AMD EPYC, Intel Xeon).", "relaxations with a learned potential, and not DFT, 9 runs (273 to 274 atoms): 7 to 14 s each on one shared H100.", "HSE06 relaxation in our DFT code, 6 runs (273 to 274 atoms): 309 to 735 s each on 16 vCPUs (AMD EPYC, Intel Xeon).", "HSE06 single point with a search for lower states in our DFT code (273 atoms): 607 s on 32 vCPUs (AMD EPYC).", "HSE06 relaxation in our DFT code (273 atoms): 32 s on one H200.", "HSE06 single point with a search for lower states in our DFT code, 3 runs (273 to 274 atoms): 35 to 43 s each on one H200.", "HISS single point with a search for lower states in our DFT code (273 atoms): 51 s on one H200.", "HISS single point with a search for lower states in our DFT code (273 atoms): 625 s on 32 vCPUs (AMD EPYC).", "TASK single point with a search for lower states in our DFT code, 2 runs (273 atoms): 135 to 146 s each on 16 vCPUs (AMD EPYC).", "r²SCAN relaxation in our DFT code, 5 runs (273 to 274 atoms): 14 to 24 s each on one H100.", "r²SCAN single point with a search for lower states in our DFT code (274 atoms): 19 s on one H100.", "HSE06 relaxation in our DFT code (274 atoms): 20 s on one H100.", "HSE06 single point with a search for lower states in our DFT code (274 atoms): 40 s on one H100.", "HISS single point with a search for lower states in our DFT code (274 atoms): 84 s on one H100.", "r²SCAN displacements of hydrogen in our DFT code (274 atoms): 714 s on 16 vCPUs (Intel Xeon).", "HSE06 relaxation in our DFT code (274 atoms): 3,290 s on 32 vCPUs (AMD EPYC)."]}